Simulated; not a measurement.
{"formula": "Nb5Cr4Al", "space_group": "P4/mmm", "property": "magnetic moments under pressure", "method": {"name": "r²SCAN, from cells of slightly less and more volume with the shape and atoms relaxed, at 0 K", "program": "dft", "known_error": "In our tests of r²SCAN on three strongly magnetic metals, the net moment's fall with pressure was within 12% of the measured one in two of them, but three times too small in YFe₂, and in 29 crystals whose d ln m/d ln V was 1 or more, another meta-GGA found no magnetic order in half, and typically differed by a factor of two in the rest."}, "notes": ["The remaining notes are on the crystal's structure and ground state.", "r²SCAN puts the magnetic metals Cr, Fe and Co too low in energy beside many of their compounds, so one that has been made can seem unstable, most of all where that element is among its competing phases.", "r²SCAN can give a metal moments that are too large, or that the real one lacks, and can choose the wrong order."], "caution": "The crystal's structure or ground state is in some doubt; see the notes after the results.", "values": {"log_moment_slope_with_log_volume": 4.37, "hydrostatic_bulk_modulus_GPa": 179}, "structure": {"cell": {"a": 3.133, "c": 15.552}, "sites": [["Nb", "1a", 0, 0, 0], ["Nb", "2g", 0, 0, 0.1989], ["Nb", "2g", 0, 0, 0.3904], ["Cr", "2h", 0.5, 0.5, 0.0984], ["Cr", "2h", 0.5, 0.5, 0.2998], ["Al", "1d", 0.5, 0.5, 0.5]], "relaxed_in": "r²SCAN", "starting_structure": "a guess, made by putting other elements into a known structure and scaling its cell"}, "ground_state": {"method": "r²SCAN", "program": "dft", "energy_above_hull_meV_per_atom": 192, "magnetic_order": "antiferromagnetic", "kind_of_order_is_decided_in_this_method": false}, "notes_on_the_results": {"notes": ["With 2% less and more volume (steps of 0.02 in ln V), and the shape and atoms relaxed, in the same magnetic order, the pressure changes by +3.74 and −3.44 GPa, which is a bulk modulus of 179 GPa. Each 1% of volume changes a by 0.31% and c by 0.39%.", "The integral of the spin density's size, which is 0.45 μB per atom, changes by −8.68% when squeezed and by +8.82% when stretched, so d ln m/d ln V is 4.37.", "The remaining notes are on the crystal's structure and ground state.", "The magnetic order is undecided, since the lowest states are too close to rank with confidence."]}, "run_times": {"this_property": ["r²SCAN relaxation in a fixed cell, 5 runs (20 atoms, 288 k-points, spin-polarised): from 42 s (2 steps) to 1.8 min (4 steps) on 16 vCPUs (Intel Xeon), summing to 6.7 min."]}}